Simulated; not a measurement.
{"formula": "V2AlC", "space_group": "P6_3/mmc", "property": "the optical frequencies, with the atoms that move in each", "method": {"name": "lattice dynamics at Γ, starting from the crystal as relaxed in vdW-DF2", "program": "VASP 6.6.1", "run_in": "vdW-DF2", "as_run": ["VASP calculated the vibrations at Γ from displacements in vdW-DF2, for the relaxed crystal."], "in_general": "The harmonic frequencies at the zone centre of the primitive cell are calculated in the ground state's own method and magnetic order, for a metal or an insulator. They leave out the longitudinal shift, anharmonicity and the rest of the zone, so they can't show that a crystal is stable. Against 15 or more crystals' measurements, r²SCAN's and HSE06's highest frequency was typically 2 or 3% off, more if soft. Our DFT code gives the force constants, or VASP the forces on displaced atoms, from which our own scripts take them. The scripts impose the crystal's symmetry and the acoustic sum rule, and find the modes."}, "notes": ["VASP calculated the vibrations at Γ from displacements in vdW-DF2, for the relaxed crystal."], "values": {"lowest_optical_vibration_at_Γ_in_cm⁻¹": 103, "highest_vibration_at_Γ_without_the_longitudinal_shift_in_cm⁻¹": 635}, "structure": {"cell": {"a": 2.955, "c": 13.246}, "sites": [["V", "4f", "1/3", "2/3", 0.5863], ["Al", "2c", "1/3", "2/3", 0.25], ["C", "2a", 0, 0, 0]], "relaxed_in": "vdW-DF2", "starting_structure": "a calculated one from the Materials Project"}, "notes_on_the_results": {"notes": ["Optical vibrations at Γ in cm⁻¹, each with the element that has the largest share of its kinetic energy: 103 (×2, 90% V), 150 (×2, 86% Al), 157 (90% V), 182 (×2, 81% Al), 231 (×2, 100% V), 232 (×2, 86% V), 247 (60% Al), 334 (100% V), 339 (81% Al), 370 (60% V), 594 (90% C), 594 (90% C), 635 (×2, 90% C), 635 (×2, 90% C).", "Each element's frequency in cm⁻¹, if one of its atoms moved in every primitive cell, all in step, with the other atoms held, as a root mean square over sites and directions: V 246, Al 220 and C 591. That leaves out the forces between an atom and its own copies, the nearest 3.0 Å away, so an atom that moved alone could be far faster. The root mean square of all the frequencies at Γ, with the three acoustic ones as zero, is 360 cm⁻¹."]}, "run_times": {"this_calculation": ["VASP, vdW-DF2 forces in one displaced cell for Γ phonons, 5 runs (8 atoms, 1,156 k-points): 2.9 to 7.5 min each on 16 vCPUs, summing to 26 min."]}}